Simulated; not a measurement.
{"formula": "BaGdAuS3", "space_group": "Cmcm", "property": "electric field gradients and quadrupole couplings", "method": {"name": "r²SCAN", "program": "dft", "known_error": "These runs use the DFT code's usual PAW data, as the ground state did."}, "notes": ["The gradients are for atoms at rest. Vzz is the tensor's principal value of largest size. A coupling is the size of eQVzz/h, for the isotope's tabulated quadrupole moment Q (Stone, IAEA, INDC(NDS)-0833, 2021). A site's number counts its element's sites in the structure's order.", "Spin–orbit coupling is left out, which can move the gradients at and beside Gd and Au. In our tests it moved some heavy elements' by next to nothing, and Bi's in Bi₂Se₃ by over half.", "The gradient at Gd is less sure than the known error says: in our tests on three metals, Gd's was 0.4 to 1.6 times the measured one.", "The gradients are those of the magnetic state, whose order, uneven filling of the orbitals or slight distortion can give a site a gradient or an asymmetry that the structure's symmetry forbids. Where it makes a site's atoms differ, the largest is given. An NQR line leaves out the hyperfine field of that order, which would split it.", "The remaining notes are on the crystal's structure and ground state.", "The gap in r²SCAN is typically 20 to 30% too narrow, by our tests.", "r²SCAN can choose the wrong magnetic order, or give one to a crystal that really has none."], "structure": {"cell": {"a": 4.125, "b": 13.744, "c": 10.401}, "sites": [["Ba", "4c", 0, 0.2537, 0.25], ["Gd", "4a", 0, 0, 0], ["Au", "4c", 0, 0.5381, 0.25], ["S", "4c", 0, 0.9239, 0.25], ["S", "8f", 0, 0.3642, 0.5511]], "relaxed_in": "r²SCAN", "starting_structure": "a calculated one from the Alexandria database"}, "values": {"sites": {"Ba": {"Vzz_1e21_V_per_m2": -2.24, "asymmetry": 0.22, "isotope": "137Ba", "quadrupole_coupling_size_MHz": 12.8, "highest_NQR_line_MHz": 6.43}, "Gd": {"Vzz_1e21_V_per_m2": 6.11, "asymmetry": 0.12, "isotope": "155Gd", "quadrupole_coupling_size_MHz": 188, "highest_NQR_line_MHz": 94.0}, "Au": {"Vzz_1e21_V_per_m2": -13.5, "asymmetry": 0.74, "Vzz_axis": "along c", "isotope": "197Au", "quadrupole_coupling_size_MHz": 178, "highest_NQR_line_MHz": 96.8}, "S1": {"Vzz_1e21_V_per_m2": -6.19, "asymmetry": 0.6, "isotope": "33S", "quadrupole_coupling_size_MHz": 10.4, "highest_NQR_line_MHz": 5.5}, "S2": {"Vzz_1e21_V_per_m2": 9.21, "asymmetry": 0.08, "isotope": "33S", "quadrupole_coupling_size_MHz": 15.5, "highest_NQR_line_MHz": 7.74}}}, "ground_state": {"method": "r²SCAN", "program": "dft", "energy_above_hull_meV_per_atom": 59, "magnetic_order": "antiferromagnetic"}, "notes_on_the_results": {"notes": ["By Löwdin's projections in the DFT code, Au's d orbitals hold 9.69 electrons, and dxy + dx²−y² − (dxz + dyz)/2 − dz² is +0.03, with z along the axis of Vzz. These counts move charge from anions to cations, so they compare only between sites with like neighbours, and to about 0.03 electron. A positive imbalance makes Vzz more positive, but uneven p orbitals, which aren't counted, often outweigh it.", "The gradient at Au is less sure than the known error says. Those of linear gold(I) were 11 to 38% too small, and those of square-planar gold(III) up to 1.9 mm/s off, most of all where the measured one is near zero."]}, "run_times": {"this_property": ["r²SCAN single point with electric field gradients (24 atoms, 72 k-points, spin-polarised): 3.0 min on 16 vCPUs (Intel Xeon).", "r²SCAN single point (24 atoms, 72 k-points, spin-polarised): 83 s on 16 vCPUs (Intel Xeon).", "Together these used 70 vCPU-minutes."]}}